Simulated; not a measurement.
{"formula": "TaCrB2", "space_group": "Amm2", "property": "Bader charges", "method": {"name": "r²SCAN, with Bader's analysis of the density", "program": "our DFT code", "known_error": "In our tests on over 100 crystals, our DFT code's and VASP's mean charges of an element differed by 0.01 e in the median, and by about 0.3 e at most, in perchlorates, where our DFT code's match a calculation with all the electrons."}, "notes": ["Sites are numbered by element in the order of the structure's list, and are given only where an element's atoms differ by 0.05 e or more.", "A Bader charge is not an oxidation state: in a salt it's usually smaller, and in an alloy it also counts how the atoms share the space.", "Our own script averages the atoms' charges, and gives any maximum of the density on a bond between two like atoms of a non-metal or metalloid to those atoms.", "Electrons between the atoms, as in an electride, count as an atom's unless the density has a maximum there.", "The values leave out spin–orbit coupling.", "The remaining notes are on the crystal's structure and ground state.", "r²SCAN puts the magnetic metals Cr, Fe and Co too low in energy beside many of their compounds, so one that has been made can seem unstable, most of all where that element is among its competing phases."], "values": {"mean_charges_e": {"Ta": 1.32, "Cr": 0.69, "B": -1.0}, "charges_of_unlike_sites_e": {"B1": -0.91, "B2": -1.09}, "mean_basin_volumes_Å3": {"Ta": 12.0, "Cr": 9.7, "B": 8.8}}, "structure": {"cell": {"a": 3.032, "b": 3.131, "c": 8.274}, "sites": [["Ta", "2a", 0, 0, 0], ["Cr", "2b", 0.5, 0, 0.2919], ["B", "2a", 0, 0, 0.7138], ["B", "2b", 0.5, 0, 0.5957]], "relaxed_in": "r²SCAN", "starting_structure": "a calculated one from the Alexandria database"}, "ground_state": {"method": "r²SCAN", "program": "our DFT code", "energy_above_hull_meV_per_atom": 80, "magnetic_order": "none"}, "run_times": {"this_property": ["Our DFT code, r²SCAN single point with Bader charges (4 atoms, 5,376 k-points): 52 s on 4 vCPUs (AMD EPYC)."]}}